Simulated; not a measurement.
{"formula": "Tl2Zr2SnSe6", "space_group": "C2/m", "property": "Bader charges", "method": {"name": "r²SCAN+rVV10, with Bader's analysis of the density", "program": "our DFT code", "known_error": "In our tests on over 100 crystals, our DFT code's and VASP's mean charges of an element differed by 0.01 e in the median, and by about 0.3 e at most, in perchlorates, where our DFT code's match a calculation with all the electrons."}, "notes": ["A Bader charge is not an oxidation state: in a salt it's usually smaller, and in an alloy it also counts how the atoms share the space.", "Our own script averages the atoms' charges, and gives any maximum of the density on a bond between two like atoms of a non-metal or metalloid to those atoms.", "The values leave out spin–orbit coupling.", "The remaining notes are on the crystal's structure and ground state.", "Without spin–orbit coupling, a narrow gap in r²SCAN+rVV10 of a compound of Sb, Te, Hg or Tl can be too wide as well as too narrow."], "structure": {"cell": {"a": 6.955, "b": 11.986, "c": 7.866, "beta": 105.72}, "sites": [["Tl", "4g", 0, 0.1583, 0], ["Zr", "4h", 0, 0.3334, 0.5], ["Sn", "2c", 0, 0, 0.5], ["Se", "4i", 0.2996, 0, 0.2965], ["Se", "8j", 0.2423, 0.1782, 0.7034]], "relaxed_in": "r²SCAN+rVV10", "starting_structure": "a calculated one from the Alexandria database"}, "values": {"mean_charges_e": {"Tl": 0.6, "Zr": 2.03, "Sn": 0.99, "Se": -1.04}, "mean_basin_volumes_Å3": {"Tl": 30.8, "Zr": 13.8, "Sn": 21.9, "Se": 33.2}}, "ground_state": {"method": "r²SCAN+rVV10", "program": "our DFT code", "energy_above_hull_meV_per_atom": 7, "magnetic_order": "none"}, "run_times": {"this_property": ["Our DFT code, r²SCAN+rVV10 single point with Bader charges (11 atoms, 144 k-points): 13 s on 16 vCPUs (AMD EPYC)."]}}